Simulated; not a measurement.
{"formula": "SiO2", "space_group": "P3_221", "property": "lattice thermal conductivity", "of": {"temperature_K": 300}, "method": {"name": "the phonons' Boltzmann equation with three-phonon, four-phonon and isotope scattering, and wave-like tunnelling between branches, on forces from r²SCAN", "program": "The DFT code, phono3py 4.13 and FourPhonon 1.3, with our own scripts for the force constants", "known_error": "In our test of r²SCAN near 300 K on 44 crystals that are bonded in three dimensions, it lay typically 13% above single crystals' measured values and 50% above polycrystals', and one in ten was off by a factor of 2."}, "notes": ["The conductivity is a mean over directions, for the perfect lattice as it is at 0 K, whether or not that survives to this temperature.", "The force constants were fitted to the forces in 158 randomly displaced supercells, with Born charges found by perturbation theory with r²SCAN.", "The strongest bonds set the cubic forces' share, which says little of a loosely held atom.", "The carriers' medians are weighted by the heat that each mode carries, and that of the free path needn't be the product of the other two. These medians follow whichever modes still carry the heat, so more scattering can raise them.", "Branches are counted from the lowest at each wavevector.", "The phonons' mesh has 1,089 wavevectors, and a listed mode's share of the heat is that of all its equivalent wavevectors together. The modes nearest Γ also stand for the longer waves that the mesh misses, so their shares, and those of the lowest frequencies, depend on the mesh. The four-phonon rates are sampled at random, so the lifetime and share of a mode that is scattered mostly that way can be far off.", "Tunnelling between branches is in the conductivity, and is left out of the shares of the heat and of the medians. Tunnelling isn't calculated again for any figure in grains, with one isotope or without four-phonon scattering.", "The grains' walls are taken to scatter every phonon.", "Wavevectors q are in the reciprocal axes of the conventional cell.", "The remaining notes are on the crystal's structure and ground state.", "The gap in r²SCAN is typically 20 to 30% too narrow, by our tests."], "structure": {"cell": {"a": 4.922, "c": 5.417}, "sites": [["Si", "3a", 0.4692, 0, "2/3"], ["O", "6c", 0.1446, 0.7313, 0.5485]], "relaxed_in": "r²SCAN", "starting_structure": "a measured one from the Crystallography Open Database"}, "values": {"conductivity_W_per_m_K": 6.4, "conductivity_by_axis_W_per_m_K": {"a": 5.1, "b": 5.1, "c": 9.1}, "isotopically_pure_conductivity_W_per_m_K": 6.5, "conductivity_in_100_nm_grains_W_per_m_K": 5.2, "lattice_thermal_diffusivity_mm2_per_s": 3.3, "isochoric_heat_capacity_MJ_per_m3_K": 1.94, "heat_carriers": {"median_free_path_nm": 8.3, "median_speed_km_per_s": 3.5, "median_lifetime_ps": 2.5, "percent_of_heat_capacity_that_carries_half_the_heat": 4.6}, "frequency_below_which_heat_is_carried_cm-1": {"50%": 99, "90%": 373}, "percent_of_heat_by_frequency_cm-1": {"0 to 50": 22, "50 to 100": 28, "100 to 150": 12, "150 to 200": 10, "200 to 250": 5, "250 to 300": 6, "300 to 350": 4, "350 to 400": 5, "400 to 450": 2, "450 to 500": 1, "over 500": 5}, "percent_of_heat_by_branch": {"1": 12, "2": 29, "3": 19, "4": 7, "5": 5, "6": 3, "7 to 27": 25}, "modes_that_carry_the_most_heat": [{"branch": 3, "at": "q = (1/11, 0, 0)", "equivalent_wavevectors": 6, "frequency_cm-1": 41, "speed_km_per_s": 6.3, "lifetime_ps": 18, "percent_of_heat": 4.2}, {"branch": 2, "at": "q = (1/11, 0, 1/9)", "equivalent_wavevectors": 6, "frequency_cm-1": 41, "speed_km_per_s": 4.7, "lifetime_ps": 29, "percent_of_heat": 3.3}, {"branch": 2, "at": "q = (1/11, 0, 0)", "equivalent_wavevectors": 6, "frequency_cm-1": 30, "speed_km_per_s": 5.3, "lifetime_ps": 18, "percent_of_heat": 3.1}, {"branch": 2, "at": "q = (0, 1/11, 1/9)", "equivalent_wavevectors": 6, "frequency_cm-1": 48, "speed_km_per_s": 4.7, "lifetime_ps": 18, "percent_of_heat": 2.0}, {"branch": 2, "at": "q = (0, 0, 1/9)", "equivalent_wavevectors": 2, "frequency_cm-1": 37, "speed_km_per_s": 5.7, "lifetime_ps": 28, "percent_of_heat": 1.9}, {"branch": 1, "at": "q = (1/11, 0, 0)", "equivalent_wavevectors": 6, "frequency_cm-1": 26, "speed_km_per_s": 3.5, "lifetime_ps": 26, "percent_of_heat": 1.9}, {"branch": 2, "at": "q = (1/11, 0, 2/9)", "equivalent_wavevectors": 6, "frequency_cm-1": 69, "speed_km_per_s": 4.8, "lifetime_ps": 18, "percent_of_heat": 1.6}, {"branch": 3, "at": "q = (0, 0, 1/9)", "equivalent_wavevectors": 2, "frequency_cm-1": 42, "speed_km_per_s": 5.9, "lifetime_ps": 20, "percent_of_heat": 1.5}], "heat_capacity_weighted_anharmonic_linewidth_percent_of_frequency": 1.8, "cubic_forces_at_classical_thermal_displacements_percent_of_harmonic": 12, "four_phonon_percent_of_heat_carrying_phonons_scattering": 26, "tunnelling_percent_of_conductivity": 6}, "measured": ["The measured thermal conductivity of the lattice is 10.5 W/(m K), along c, at room temperature, by beam-offset frequency-domain thermoreflectance, on a single crystal (Tang and Dames, arXiv:2007.12984, 2020).", "The measured thermal conductivity of the lattice is 6.2 W/(m K), in the basal plane, at room temperature, by beam-offset frequency-domain thermoreflectance, on a single crystal (Tang and Dames, arXiv:2007.12984, 2020).", "Defects scatter too, so a real sample's value tends to lie below a perfect crystal's.", "Measured: thermal conductivity 7.6 W/(m K) (low-quartz, 298 K, average over crystal directions).", "Measured: thermal conductivity 7.243 W/(m K) (quartz, single crystal, in the basal plane, 273 K).", "Measured: thermal conductivity 12 W/(m K) (α-quartz, along c, 273 K).", "Measured: thermal conductivity 6.2 W/(m K) (in the basal plane, 295 K, beam-offset frequency-domain thermoreflectance).", "Measured: thermal conductivity 8.8 W/(m K) (α-quartz, single crystal, along c, 350 K).", "Measured: thermal conductivity 7.6 W/(m K) (quartz, 293 K).", "Measured: thermal conductivity 6.69 W/(m K) (quartz, single crystal, in the basal plane, 273 to 290 K).", "Measured: thermal conductivity 11.1 W/(m K) (quartz, single crystal, along c, 311 K, natural mineral)."], "ground_state": {"method": "r²SCAN", "program": "dft", "energy_above_hull_meV_per_atom": 0, "magnetic_order": "none"}, "notes_on_the_results": {"notes": ["The conductivity would be 40% higher without four-phonon scattering, and 1% lower in the relaxation-time approximation.", "Our own correction for the longest sound waves, which phono3py's mesh samples poorly, gives 9% of the conductivity.", "A separate calculation of its harmonic spectrum, by frozen waves, found no imaginary mode at its own wavevectors."]}, "run_times": {"this_property": ["Drawing of randomly displaced supercells: 2 s on 4 vCPUs (AMD EPYC).", "r²SCAN single point, 160 runs: from 4 s (27 atoms, 9 k-points) to 21 s (45 atoms, 6 k-points) on 4 vCPUs, summing to 30 min.", "r²SCAN single point, 2 runs (45 atoms, 12 k-points): 7 to 8 s each on 16 vCPUs.", "r²SCAN DFPT permittivity and Born charges with their ground state (9 atoms, 5×5×5 k-mesh): 10 s on 16 vCPUs (AMD EPYC).", "phono3py and FourPhonon, phonon Boltzmann transport with three-phonon scattering and randomly sampled four-phonon processes, after a fit of force constants to given forces (9 atoms, 1,089 three-phonon q-points): 3.6 min on 16 vCPUs (AMD EPYC).", "Together these used 3.1 vCPU-hours."]}}